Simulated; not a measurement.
{"fragment": "BO", "formula": "BO", "face": "TaSi₂(10-12)", "about": "Part of a survey of atoms and small clusters of C, B, Si and P, some with N or O, which a precursor or co-reactant might leave in the thermal atomic layer deposition of TaSi2 on itself. The slab was cut from the crystal at rev-vdW-DF2's lattice (a = 4.800, c = 6.586 Å), and is 7.6 Å thick, with its lowest 52% of atoms held and Si outermost. In rev-vdW-DF2 it had the lowest surface energy of 24 endings of 6 low-index faces that aren't polar, each in its smallest cell, at chemical potentials midway between those of the film's equilibria with its two neighbouring solids. In rev-vdW-DF2's tests of this slab with Cl, CO and an adatom, a finer k-mesh than the energies' moved an energy of adsorption by up to 0.009 eV (0.6%), a wider cell (where the site was the same) by 0.01 eV (0.7%), and more held layers by 0.06 eV (3.8%), where the percentages are of those energies' mean size.", "method": "Plane-wave PAW DFT. rev-vdW-DF2 made the structures and vibrations, from starts that learned potentials proposed, and r²SCAN+rVV10, optB88-vdW and RPBE are single points on those structures. optB88-vdW is close kin to rev-vdW-DF2, so their agreement shows little, and RPBE has no dispersion, so it binds large fragments too weakly. A star marks what is adsorbed. Each fragment is alone in its cell on a clean face, where a film that grows is crowded and rough. Energies are electronic, with no zero-point energy unless they say so. The slab is Ta27Si60, with its lowest 45 atoms held, in a cell of 1.53 nm² by 22.5 Å, with a dipole correction. Its k-mesh is 2×2 shifted for structures and 3×3 shifted for energies, which are extrapolated from a Gaussian smearing of 0.2 eV. Each energy had a search for lower electronic states. rev-vdW-DF2's also tested for a magnet, and the other methods have spin only where it found one. Free molecules and solids were relaxed in rev-vdW-DF2 too, in cells and meshes of their own, and each method has one cutoff for them and the slab. Atoms count as bonded within 1.22 times the sum of their covalent radii plus 0.1 Å, and hollows of different stacking aren't told apart. Wavenumbers are with the slab held still, so by the reduced mass the stretch of a bond to one of its atoms is too low, by up to about half where that atom is much the lighter.", "search": "The learned potential PET-MAD relaxed 40 starts, which were made by docking it at random sites. It then tried 16 changes to the lowest. Another learned potential relaxed 48 more starts. DFT relaxed 5 of the proposed structures.", "known_errors": ["Against 9 binding energies of H, O and small molecules on Ru, Rh and Ir, derived from measurements, the mean absolute error was 0.33 eV (29% of the mean size) in rev-vdW-DF2, 0.49 (43%) in r²SCAN+rVV10, 0.33 (29%) in optB88-vdW and 0.29 (25%) in RPBE. In rev-vdW-DF2, all of them were too strong. RPBE's error is mostly that of NH₃ and two alkanes, which it binds too weakly or not at all. In rev-vdW-DF2, 7 differences between them of over 0.2 eV (0.61 on average) were 25% off, and 100% had the right sign. So rev-vdW-DF2 missed our pass mark (0.2 eV and 25%, with differences under 50% off and 85% right in sign). Trends between faces are barely tested. No measured case had a halogen, a precursor or a large ligand, or was on Mo or a compound.", "No measured case had B, Si, P, a bare cluster or a C–C scission, and the error in an energy of formation grows with each atom.", "A random 75 early fragments were searched again, about three times as hard and from another seed. In rev-vdW-DF2 that found a state over 0.1 eV lower (3% of a mean formation energy) in 6 of them, by at most 0.8 eV. The larger ones among them had had about 50 to 65 starts on PET-MAD, where later ones have 112."], "formation_energy_eV": {"reaction": "BH3(g) + H2O(g) → BO* + 2.5 H2(g)", "rev-vdW-DF2": -1.85, "r²SCAN+rVV10": -1.82, "optB88-vdW": -1.77, "RPBE": -1.22, "range": "0.63 eV, 38% of their mean size (0.08 eV without RPBE)", "signs": "agree"}, "in_rev-vdW-DF2": {"bonded": "B to 1 Si and 2 Ta; O to 1 Si and 1 Ta", "bonds_to_the_slab_Å": {"B1–Ta(s)": [2.21, 2.46], "B1–Si(s)": [2.27], "O2–Si(s)": [1.85], "O2–Ta(s)": [2.32]}, "own_bonds_Å": {"B1–O2": 1.37}, "bader_charge_e": -1.23, "bader_charges_e": {"B1": 0.35, "O2": -1.58}, "work_function_eV": {"clean": 4.94, "with_it": 4.86}, "d_band_centre_of_the_bonded_atoms_when_clean_eV": 0.62, "largest_move_of_a_slab_atom_Å": 0.16, "wavenumbers_cm-1": "227 286 363 396 436 1140", "poses_and_their_eV_above_it_on_the_structures_mesh": [["B to 1 Si and 2 Ta; O to 1 Si and 1 Ta", 0.0], ["B to 2 Ta; O to 1 Si and 1 Ta", 0.07], ["B to 1 Si and 2 Ta; O to 1 Si", 0.33]], "structure_Å": "B1 0.00 0.00 0.39; O2 0.21 -1.23 0.95; Ta(s) 0.33 1.56 -1.15; Ta(s) 1.74 -1.28 -0.79; Si(s) -2.09 0.51 -0.31; Si(s) -0.66 -2.50 -0.08"}, "run_times": ["a search for a fragment's poses with the learned potential PET-MAD (89 atoms): 120 s on 16 vCPUs (Intel Xeon).", "relaxations with a learned potential, and not DFT (89 atoms): 4 s on one shared H100.", "rev-vdW-DF2 relaxation of a slab, 6 runs (87 to 89 atoms): 36 to 391 s each on 16 vCPUs (AMD EPYC, Intel Xeon).", "rev-vdW-DF2 single point on a slab, with a search for lower electronic states, 4 runs (87 to 89 atoms): 24 to 705 s each on 16 vCPUs (AMD EPYC, Intel Xeon).", "r²SCAN+rVV10 single point on a slab, with a search for lower electronic states, 2 runs (87 to 89 atoms): 109 to 265 s each on 16 vCPUs (AMD EPYC, Intel Xeon).", "optB88-vdW single point on a slab, with a search for lower electronic states, 2 runs (87 to 89 atoms): 45 to 81 s each on 16 vCPUs (AMD EPYC).", "RPBE single point on a slab, with a search for lower electronic states, 2 runs (87 to 89 atoms): 39 to 53 s each on 16 vCPUs (AMD EPYC).", "rev-vdW-DF2 force constants of an adsorbate by finite differences in the DFT code (89 atoms): 244 s on 16 vCPUs (AMD EPYC)."]}